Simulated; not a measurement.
{"formula": "BaH2I", "space_group": "Amm2", "property": "band gap", "method": {"name": "HSE06, without phonons or spin–orbit coupling, but for the values that name the coupling", "program": "dft"}, "notes": ["HSE06's band edges were sought on its k-mesh, at points where the ground state's bands lie at or near their edges, and where its own levels pointed to a narrower gap. So a place that symmetry doesn't fix is usually taken from those bands, and is only rough.", "The change that spin–orbit coupling makes to the gap is from HSE06 made self-consistent with it.", "Coordinates of k are in the reciprocal axes of the conventional cell."], "values": {"band_gap_eV": 4.06, "gap_type": "indirect", "valence_top_at": "near k = (0, 0.14, 1)", "conduction_bottom_at": "Γ", "least_direct_gap_eV": 4.1, "least_direct_gap_at": "zone-boundary point k = (0, 0, 1)", "band_gap_with_spin_orbit_eV": 3.96, "gap_type_with_spin_orbit": "indirect, but nearly direct", "least_direct_gap_with_spin_orbit_eV": 3.99}, "structure": {"cell": {"a": 4.594, "b": 4.614, "c": 19.293}, "sites": [["Ba", "2a", 0, 0, 0], ["Ba", "2b", 0.5, 0, 0.359], ["H", "2a", 0, 0, 0.4291], ["H", "2b", 0.5, 0, 0.929], ["H", "4d", 0, 0.0812, 0.1508], ["I", "2a", 0, 0, 0.7843], ["I", "2b", 0.5, 0, 0.5743]], "relaxed_in": "r²SCAN+rVV10", "starting_structure": "a calculated one from the Alexandria database"}, "ground_state": {"method": "r²SCAN+rVV10", "program": "dft", "energy_above_hull_meV_per_atom": 33, "band_gap_eV": 3.53, "band_gap_with_spin_orbit_eV": 3.45, "magnetic_order": "none"}, "notes_on_the_results": {"notes": ["The remaining notes are on the crystal's structure and ground state.", "The crystal's relaxation began in space group Cm with 8 atoms in the primitive cell, and ended within 0.03 Å of the higher symmetry of space group Amm2."], "on_the_method": {"known_error": "In our tests on ten ionic halides to which it gave 4 to 6 eV, HSE06 was 1.1 to 2.6 eV narrower than the measured band gap."}}, "run_times": {"this_property": ["HSE06 single point with band energies, 2 runs (8 atoms): 11 s (25 k-points, bands at 2 k-points) and 14 s (30 k-points, bands at 3 k-points) on 16 vCPUs (Intel Xeon).", "HSE06+SOC single point with band energies (8 atoms, 25 k-points, bands at 2 k-points): 79 s on 16 vCPUs (Intel Xeon).", "Together these used 28 vCPU-minutes."]}}